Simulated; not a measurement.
{"formula": "FeInCrF6", "space_group": "C2", "property": "Bader charges", "method": {"name": "r²SCAN+U (U = 2.5 eV on Fe and 1 eV on Cr), with Bader's analysis of the density", "program": "our DFT code", "known_error": "In our tests on over 100 crystals, our DFT code's and VASP's mean charges of an element differed by 0.01 e in the median, and by about 0.3 e at most, in perchlorates, where our DFT code's match a calculation with all the electrons."}, "notes": ["A Bader charge is not an oxidation state: in a salt it's usually smaller, and in an alloy it also counts how the atoms share the space.", "Our own script averages the atoms' charges, and gives any maximum of the density on a bond between two like atoms of a non-metal or metalloid to those atoms.", "The remaining notes are on the crystal's structure and ground state.", "The crystal's structure is within 0.1 Å of space group P312.", "In our tests on five chlorides and bromides, the gap in r²SCAN with a U was up to 1.5 eV too narrow. We have tested no fluoride, whose gap may be several eV too narrow.", "r²SCAN+U can choose the wrong magnetic order, or give one to a crystal that really has none.", "With a U, an order of the d orbitals can distort a crystal far more than it really does."], "caution": "The crystal's structure or ground state is in some doubt; see the notes after the results.", "values": {"mean_charges_e": {"Fe": 1.6, "In": 1.0, "Cr": 2.04, "F": -0.77}, "mean_basin_volumes_Å3": {"Fe": 10.2, "In": 30.8, "Cr": 7.6, "F": 15.6}}, "structure": {"cell": {"a": 5.353, "b": 9.336, "c": 5.893, "beta": 90.18}, "sites": [["Fe", "2a", 0, 0, 0], ["In", "2b", 0, 0.6639, 0.5], ["Cr", "2a", 0, 0.3327, 0], ["F", "4c", 0.1257, 0.1765, 0.8201], ["F", "4c", 0.1631, 0.4732, 0.8163], ["F", "4c", 0.1975, 0.8448, 0.8243]], "relaxed_in": "r²SCAN+U (U = 2.5 eV on Fe and 1 eV on Cr)", "starting_structure": "a calculated one from the Alexandria database"}, "ground_state": {"method": "r²SCAN+U", "program": "our DFT code", "energy_above_hull_meV_per_atom": 43, "magnetic_order": "ferromagnetic", "kind_of_order_is_decided_in_this_method": false}, "notes_on_the_results": {"notes": ["The basins leave out 3% of the cell, where the density is under 0.001 electrons per bohr³.", "The remaining notes are on the crystal's structure and ground state.", "The crystal's relaxation began in space group P312 with 9 atoms in the primitive cell, and didn't keep that symmetry.", "The magnetic order is undecided, since the lowest states are too close to rank with confidence.", "The gap depends on the order: in r²SCAN+U and on the same k-points, another state, with opposed spins and no net moment, has a gap that is 0.15 eV wider."]}, "run_times": {"this_property": ["Our DFT code, r²SCAN+U single point with Bader charges (9 atoms, 320 k-points, spin-polarised): 34 s on 16 vCPUs (AMD EPYC)."]}}